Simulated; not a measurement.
{"step": "MoOF2* → MoOF* + F*", "face": "Mo(110)", "about": "Part of a network of reactions for the thermal atomic layer deposition of Mo on itself. The slab was cut from the crystal at rev-vdW-DF2's lattice (a = 3.149 Å), and is 6.7 Å thick, with its lowest 50% of atoms held. In rev-vdW-DF2's tests of this slab with Cl, CO and an adatom, a finer k-mesh than the energies' moved an energy of adsorption by up to 0.03 eV (1.5%), a wider cell (where the site was the same) by 0.02 eV (0.8%), and more held layers by 0.02 eV (0.9%), where the percentages are of those energies' mean size. ", "method": "Plane-wave PAW DFT in our DFT code. rev-vdW-DF2 made the structures and vibrations, from starts that learned potentials proposed, and r²SCAN+rVV10, optB88-vdW and RPBE are single points on those structures. optB88-vdW is close kin to rev-vdW-DF2, so their agreement shows little, and RPBE has no dispersion, so it binds large fragments too weakly. A star marks what is adsorbed. Each fragment is alone in its cell on a clean face, where a film that grows is crowded and rough. Energies are electronic, with no zero-point energy unless they say so. The slab is Mo64, with its lowest 32 atoms held, in a cell of 1.12 nm² by 22.5 Å, with a dipole correction. Its k-mesh is 2×2 shifted for structures and 3×3 for energies, which are extrapolated from a Gaussian smearing of 0.2 eV. Each energy had a search for lower electronic states. rev-vdW-DF2's also tested for a magnet, and the other methods have spin only where it found one. Wavenumbers are with the slab held still, so by the reduced mass the stretch of a bond to one of its atoms is too low, by up to about half where that atom is much the lighter. Reactants and products are each at their lowest found, and apart, from runs that aren't among those timed here. Atoms count as bonded within 1.22 times the sum of their covalent radii plus 0.1 Å, and hollows of different stacking aren't told apart.", "search": "The learned potential PET-MAD began 18 scans and 40 guesses with the bonds half made, and refined the lowest, which it also tried at 24 other places. Another learned potential climbed from 32 copies of the lowest tops. DFT tried 3 of the lowest paths, and a lower one may exist. Moves between sites and conformers are taken to be faster than the step. One calculator jumped between all these structures, which is the likely cause of any warning on its trajectory's energy.", "known_errors": ["Against 15 barriers of small molecules on Ru, Rh, Ir and NiAl, derived from measurements (three are those of functionals that match molecular beams, one of them RPBE), the mean absolute error was 0.41 eV (46% of the mean size) in rev-vdW-DF2, 0.50 (55%) in r²SCAN+rVV10, 0.35 (39%) in optB88-vdW and 0.16 (18%) in RPBE. On average rev-vdW-DF2 put the 7 from the gas 0.56 eV (77%) too low, the 5 splittings on the surface 0.29 eV (31%) too low and the 3 recombinations 0.28 eV (22%) too high. In rev-vdW-DF2, 29 differences between them of over 0.2 eV (0.87 on average) were 58% off, and 86% had the right sign. So rev-vdW-DF2 missed our pass mark (0.2 eV and 25%, with differences under 50% off and 85% right in sign). RPBE met it. Trends between faces are barely tested. No measured case had a halogen, a precursor or a large ligand, or was on Mo or a silicide.", "In all 26 whole reactions that were checked against tabulated enthalpies (of metal halides, carbonyls and RuO₄), all four methods put the way from the gaseous precursor to the film too far uphill, by a mean 1.6 to 1.9 eV a molecule (47% to 57% of the mean size). Their spread doesn't show this error, and how it's shared among the steps is unknown.", "A random 162 steps were searched again on PET-MAD alone, about three times as hard and from another seed. In rev-vdW-DF2 its top was over 0.1 eV lower (about 14% of a typical barrier) in 24, and that much higher in 11. Only 10 of the lower ones were converged saddles that lead to the products, and those were at most 0.5 eV lower.", "As a test of the program alone, VASP made r²SCAN+rVV10 single points on the same structures for 1099 steps of smaller fragments without spin. Its barriers differed from our DFT code's by a mean 0.004 eV (0.6% of their mean size), and by at most 0.03."], "outcome": "The top is a saddle that was converged on DFT's forces, with a negative curvature along its mode. DFT relaxations from its two sides gave the structures before and after it. Those could stop at 0.05 eV/Å, so either may be a shelf and no true minimum.", "top_above_the_reactants_eV": {"rev-vdW-DF2": 0.49, "r²SCAN+rVV10": 0.48, "optB88-vdW": 0.47, "RPBE": 0.53, "range": "0.06 eV, 12% of their mean size (0.02 eV without RPBE)"}, "reaction_energy_eV": {"rev-vdW-DF2": -0.32, "r²SCAN+rVV10": -0.36, "optB88-vdW": -0.32, "RPBE": -0.27, "range": "0.09 eV, 28% of their mean size (0.04 eV without RPBE)", "signs": "agree"}, "rates": {"about": "By transition-state theory, at kT/h over the highest in free energy of the top and the two sides, with no tunnelling, diffusion or count of equivalent paths. Where two fragments meet, a constant is per site, and is to be multiplied by both coverages. The adsorbate's atoms vibrate harmonically on a rigid slab, with imaginary modes and those under 50 cm⁻¹ raised to that, which understates the entropy of what is loosely bound.", "°C": [200, 300, 400], "forward": {"rev-vdW-DF2_zero_point_change_to_the_top_eV": -0.02, "rev-vdW-DF2_prefactor_over_the_top_at_300_°C_per_s": "4.3e+12", "log10_rate_constant_per_s": {"rev-vdW-DF2": [7.6, 8.5, 9.1], "r²SCAN+rVV10": [7.7, 8.6, 9.2], "optB88-vdW": [7.8, 8.6, 9.2], "RPBE": [7.1, 8.1, 8.8], "range": [0.7, 0.5, 0.4], "range_without_RPBE": [0.2, 0.1, 0.1]}}, "backward": {"rev-vdW-DF2_zero_point_change_to_the_top_eV": -0.01, "rev-vdW-DF2_prefactor_over_the_top_at_300_°C_per_s": "3.8e+12", "log10_rate_constant_per_s": {"rev-vdW-DF2": [4.1, 5.6, 6.6], "r²SCAN+rVV10": [3.8, 5.3, 6.4], "optB88-vdW": [4.2, 5.7, 6.7], "RPBE": [4.1, 5.6, 6.6], "range": [0.4, 0.4, 0.3], "range_without_RPBE": [0.4, 0.4, 0.3]}}}, "in_rev-vdW-DF2": {"apart": {"MoOF2*": "Mo to 4 Mo; F to 1 Mo; O to 3 Mo", "MoOF*": "Mo to 4 Mo; O to 3 Mo", "F*": "F to 3 Mo"}, "along_the_path": {"before": {"eV_against_the_top_on_the_structures_mesh": -0.22, "parting_Mo1–F3_Å": 2.05, "bonded": "Mo to 3 Mo; F to 1 Mo; O to 3 Mo"}, "top": {"eV_against_the_top_on_the_structures_mesh": 0.0, "parting_Mo1–F3_Å": 2.51, "bonded": "Mo to 3 Mo; F to 2 Mo; O to 3 Mo"}, "after": {"eV_against_the_top_on_the_structures_mesh": -0.48, "parting_Mo1–F3_Å": 5.45, "bonded": "Mo to 4 Mo; F to 3 Mo; O to 3 Mo"}}, "at_the_top": {"bonds_to_the_slab_Å": {"Mo1–Mo(s)": [2.35, 2.6, 3.02], "F3–Mo(s)": [2.14, 2.41], "O4–Mo(s)": [2.08, 2.15, 2.2]}, "own_bonds_Å": {"Mo1–F2": 1.88, "Mo1–F3": 2.51, "Mo1–O4": 2.03}, "bader_charge_e": -1.44, "bader_charges_e": {"Mo1": 1.05, "F2": -0.64, "F3": -0.73, "O4": -1.13}, "work_function_eV": {"clean": 4.84, "with_it": 5.12}, "d_band_centre_of_the_bonded_atoms_when_clean_eV": -0.21, "largest_move_of_a_slab_atom_Å": 0.13, "wavenumbers_cm-1": "143i 52 92 130 152 171 218 315 350 387 518 626", "structure_Å": "Mo1 0.00 0.00 1.98; F2 -0.56 1.19 3.33; F3 -1.29 -2.15 1.91; O4 1.31 -1.42 1.37; Mo(s) 1.75 0.32 0.09; Mo(s) -1.12 0.35 -0.05; Mo(s) -0.15 -2.36 0.11; Mo(s) -2.84 -2.24 0.07; Mo(s) 2.65 -2.32 0.05"}}, "run_times": ["a search for a fragment's poses with the learned potential PET-MAD (68 atoms): 349 s on 16 vCPUs (AMD EPYC).", "a search for a step's saddles with the learned potential PET-MAD (68 atoms): 987 s on 16 vCPUs (AMD EPYC).", "rev-vdW-DF2 search for a saddle and its ends in our DFT code, with the learned potential PET-MAD choosing the steps (68 atoms): 1,188 s on 16 vCPUs (AMD EPYC).", "rev-vdW-DF2 relaxation of a slab in our DFT code (64 atoms): 29 s on 16 vCPUs (AMD EPYC).", "rev-vdW-DF2 single point on a slab in our DFT code, with a search for lower electronic states, 3 runs (64 to 68 atoms): 19 to 404 s each on 16 vCPUs (AMD EPYC).", "r²SCAN+rVV10 single point on a slab in our DFT code, with a search for lower electronic states, 2 runs (64 to 68 atoms): 123 to 235 s each on 16 vCPUs (AMD EPYC, Intel Xeon).", "optB88-vdW single point on a slab in our DFT code, with a search for lower electronic states, 2 runs (64 to 68 atoms): 37 to 73 s each on 16 vCPUs (AMD EPYC).", "RPBE single point on a slab in our DFT code, with a search for lower electronic states, 2 runs (64 to 68 atoms): 32 to 56 s each on 16 vCPUs (AMD EPYC).", "searches for saddles and their ends with a learned potential, and not DFT (68 atoms): 17 s on one shared H100.", "rev-vdW-DF2 force constants of an adsorbate by finite differences in our DFT code (68 atoms): 386 s on 16 vCPUs (AMD EPYC)."]}